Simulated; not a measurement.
{"formula": "SrTiO3", "space_group": "I4/mcm", "property": "point defect", "of": {"defect": "O vacancy", "site": ["O", "4a", 0, 0, 0.25]}, "method": {"name": "HSE06 supercell at one k-point, with the atoms held where r²SCAN left them after a search in PBEsol, and corrected for its size", "program": "VASP 6.6.1, with our DFT code for the band gap and the permittivities, and pydefect 0.10.1 for the correction", "known_error": "Seven anion vacancies' levels were 0.5 eV from measured ones on average."}, "notes": ["A shallow level's depth isn't the hybrid's own, since the model takes its mass and permittivity from the study in r²SCAN. In such a compound of Ti, HSE06's gap may be too wide as well as too narrow, and the levels' depths err with it.", "The remaining notes are on the crystal's structure and ground state.", "The gap in r²SCAN is typically 20 to 30% too narrow, by our tests."], "caution": "Some of these results are doubtful; see the notes after them.", "structure": {"cell": {"a": 5.518, "c": 7.827}, "sites": [["Sr", "4b", 0, 0.5, 0.25], ["Ti", "4c", 0, 0, 0], ["O", "4a", 0, 0, 0.25], ["O", "8h", 0.2333, 0.7333, 0]], "relaxed_in": "r²SCAN", "starting_structure": "a calculated one from the Materials Project"}, "values": {"host_band_gap_eV": 3.39, "stable_charges": [2, 1, 0], "further_charges_may_be_stable": true, "transition_levels": [{"charges": "+2/+1", "above_valence_band_eV": 3.39, "below_conduction_band_eV": 0.0, "kind": "shallow donor"}, {"charges": "+1/0", "above_valence_band_eV": 3.39, "below_conduction_band_eV": 0.0, "kind": "shallow donor"}]}, "ground_state": {"method": "r²SCAN", "program": "our DFT code", "energy_above_hull_meV_per_atom": 0, "magnetic_order": "none"}, "notes_on_the_results": {"notes": ["By its imaginary polar vibration the perfect crystal would distort at 0 K, and these numbers are for the undistorted form.", "Charges from +2 to 0 were calculated, in a supercell of 60 atoms whose images lie 9.6 Å apart. There, at one mean-value k-point, away from Γ, VASP relaxed seven defect structures with PBEsol, and then, with r²SCAN, the best at each charge that the defect held. A relaxation stops, often at its first step in the second functional, once it is predicted to gain under 4 meV more in the first or 8 meV in the second, and that gain is counted. One that runs out of steps may have up to 50 meV left. The size correction (after Kumagai and Oba) uses a static permittivity taken as over 200. In our DFT code's perturbation theory with r²SCAN a polar vibration is imaginary, at 88i cm⁻¹, so the crystal has no static permittivity of its own, and that vibration is taken as real and very soft. Of two sites it is on the one that is lowest at a charge of +2, by 0.01 eV in PBEsol. Its other charges were started only there, and on another site its levels may differ.", "VASP then ran HSE06 on two of the defect's structures and on the perfect cell, with the atoms held. Those are the states that were stable in r²SCAN or might become so, and the hybrid hasn't tested any other charge. The valence-band top is the perfect cell's highest level, moved by r²SCAN's step from its k-point to the true top, and the gap of 3.4 eV is HSE06's by our DFT code.", "As the Fermi level rises through the gap, the defect's charge goes from +2 to +1, then 0. (+2/+1) is shallow: no deeper state of its electron was found, and a hydrogen-like model with a calculated band mass of 0.84 free-electron masses binds it by under 0.01 eV. (+1/0) is shallow: no deeper state of its electron was found, and a hydrogen-like model with a calculated band mass of 0.84 free-electron masses binds it by under 0.01 eV. No negative state was found to be stable in the gap.", "Counting from the valence-band top, the study from r²SCAN's energies, in the same gap, has (+2/+1) shallow, under 0.01 eV from the conduction-band bottom by a hydrogen-like model; (+1/0) shallow, under 0.01 eV from the conduction-band bottom by a hydrogen-like model.", "At a charge of +2, its 2 nearest Ti (at first 1.96 Å away) move about 0.15 Å outwards.", "In HSE06 some of the charge is in a band at a charge of +1, so that state is left out.", "No run was made at a negative charge, since the search stops where PBEsol shows no level of the defect's own for more electrons, so such a state isn't ruled out.", "These further numbers aren't settled. A state at a charge of +1 isn't counted, since some of the charge is in a band. If it is counted, then by HSE06's own states, at +2 and +1, (+2/+1) lies 0.21 eV inside the conduction band. The energy of so spread an electron depends on the cell. At its one k-point, the perfect crystal's lowest empty level lies 0.37 eV above the conduction-band bottom, and the electron gains up to 0.18 eV by exchange with itself."]}, "run_times": {"this_property": ["Our DFT code, r²SCAN single point, 2 runs (10 atoms): 5 s (75 k-points) and 8 s (7×7×7 k-mesh) on 4 vCPUs (AMD EPYC).", "Our DFT code, HSE06 single point with band energies (10 atoms, 75 k-points, bands at 3 k-points): 20 s on 16 vCPUs (AMD EPYC).", "Our DFT code, r²SCAN single point with band energies (10 atoms, 6×6×6 k-mesh, bands at 4 k-points): 7 s on 4 vCPUs (AMD EPYC).", "Our DFT code, r²SCAN DFPT Γ-point phonons, permittivity and Born charges with their ground state (10 atoms, 5×5×5 k-mesh, further k-points of its own for the field's response): 16 s on 16 vCPUs (AMD EPYC).", "pydefect, finite-size charge corrections, 8 runs: 2 to 3 s each on 4 vCPUs, summing to 18 s.", "Its runs, timed or not, include those on the perfect crystal, and the semilocal search for the defect's structures."]}}